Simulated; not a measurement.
{"step": "CH2NH* → CHNH* + H*", "face": "NiSi₂(111)", "about": "Part of a network of reactions for the thermal atomic layer deposition of NiSi2 on itself. The slab was cut from the crystal at rev-vdW-DF2's lattice (a = 5.437 Å), and is 10.9 Å thick, with its lowest 50% of atoms held and Si outermost. In rev-vdW-DF2 it had the lowest surface energy of 18 endings of 9 low-index faces that aren't polar, each in its smallest cell, at chemical potentials midway between those of the film's equilibria with its two neighbouring solids. In rev-vdW-DF2's tests of this slab with Cl, CO and an adatom, a finer k-mesh than the energies' moved an energy of adsorption by up to 0.02 eV (2.5%), a wider cell (where the site was the same) by 0.009 eV (1.1%), and more held layers by 0.01 eV (1.2%), where the percentages are of those energies' mean size.", "method": "Plane-wave PAW DFT in our DFT code. rev-vdW-DF2 made the structures and vibrations, from starts that learned potentials proposed, and r²SCAN+rVV10, optB88-vdW and RPBE are single points on those structures. optB88-vdW is close kin to rev-vdW-DF2, so their agreement shows little, and RPBE has no dispersion, so it binds large fragments too weakly. A star marks what is adsorbed. Each fragment is alone in its cell on a clean face, where a film that grows is crowded and rough. Energies are electronic, with no zero-point energy unless they say so. The slab is Ni36Si72, with its lowest 54 atoms held, in a cell of 1.15 nm² by 27.5 Å, with a dipole correction. Its k-mesh is 2×2 shifted for structures and 3×3 shifted for energies, which are extrapolated from a Gaussian smearing of 0.2 eV. Each energy had a search for lower electronic states. rev-vdW-DF2's also tested for a magnet, and the other methods have spin only where it found one. Wavenumbers are with the slab held still, so by the reduced mass the stretch of a bond to one of its atoms is too low, by up to about half where that atom is much the lighter. Reactants and products are each at their lowest found, and apart, from runs that aren't among those timed here. Free molecules and solids were relaxed in rev-vdW-DF2 too, in cells and meshes of their own, and each method has one cutoff for them and the slab. Atoms count as bonded within 1.22 times the sum of their covalent radii plus 0.1 Å, and hollows of different stacking aren't told apart.", "search": "The learned potential PET-MAD began 18 scans and 40 guesses with the bonds half made, and refined the lowest, which it also tried at 24 other places. Another learned potential climbed from 32 copies of the lowest tops. DFT tried 4 of the lowest paths, and a lower one may exist. Moves between sites and conformers are taken to be faster than the step. One calculator jumped between all these structures, which is the likely cause of any warning on its trajectory's energy.", "known_errors": ["Against 15 barriers of small molecules on Ru, Rh, Ir and NiAl, derived from measurements (three are those of functionals that match molecular beams, one of them RPBE), the mean absolute error was 0.41 eV (46% of the mean size) in rev-vdW-DF2, 0.50 (55%) in r²SCAN+rVV10, 0.35 (39%) in optB88-vdW and 0.16 (18%) in RPBE. On average rev-vdW-DF2 put the 7 from the gas 0.56 eV (77%) too low, the 5 splittings on the surface 0.29 eV (31%) too low and the 3 recombinations 0.28 eV (22%) too high. In rev-vdW-DF2, 29 differences between them of over 0.2 eV (0.87 on average) were 58% off, and 86% had the right sign. So rev-vdW-DF2 missed our pass mark (0.2 eV and 25%, with differences under 50% off and 85% right in sign). RPBE met it. Trends between faces are barely tested. No measured case had a halogen, a precursor or a large ligand, or was on Mo or a silicide.", "A random 162 steps were searched again on PET-MAD alone, about three times as hard and from another seed. In rev-vdW-DF2 its top was over 0.1 eV lower (about 14% of a typical barrier) in 24, and that much higher in 11. Only 10 of the lower ones were converged saddles that lead to the products, and those were at most 0.5 eV lower.", "As a test of the program alone, VASP made r²SCAN+rVV10 single points on the same structures for 1099 steps of smaller fragments without spin. Its barriers differed from our DFT code's by a mean 0.004 eV (0.6% of their mean size), and by at most 0.03."], "outcome": "The top is a saddle that was converged on DFT's forces, with a negative curvature along its mode. DFT relaxations from its two sides gave the structures before and after it. Those could stop at 0.05 eV/Å, so either may be a shelf and no true minimum.", "top_above_the_reactants_eV": {"rev-vdW-DF2": 0.93, "r²SCAN+rVV10": 0.99, "optB88-vdW": 0.94, "RPBE": 0.97, "range": "0.06 eV, 6% of their mean size (0.06 eV without RPBE)"}, "top_above_the_free_molecule_eV": {"rev-vdW-DF2": -0.49, "r²SCAN+rVV10": -0.57, "optB88-vdW": -0.51, "RPBE": 0.17, "range": "0.74 eV, 170% of their mean size (0.08 eV without RPBE)", "signs": "differ, but only by RPBE's"}, "reaction_energy_eV": {"rev-vdW-DF2": 0.43, "r²SCAN+rVV10": 0.36, "optB88-vdW": 0.46, "RPBE": 0.52, "range": "0.16 eV, 36% of their mean size (0.10 eV without RPBE)", "signs": "agree"}, "rates": {"about": "By transition-state theory, at kT/h over the highest in free energy of the top and the two sides, with no tunnelling, diffusion or count of equivalent paths. Where two fragments meet, a constant is per site, and is to be multiplied by both coverages. The adsorbate's atoms vibrate harmonically on a rigid slab, with imaginary modes and those under 50 cm⁻¹ raised to that, which understates the entropy of what is loosely bound.", "°C": [200, 300, 400], "forward": {"rev-vdW-DF2_zero_point_change_to_the_top_eV": -0.14, "rev-vdW-DF2_prefactor_over_the_top_at_300_°C_per_s": "4.0e+12", "log10_rate_constant_per_s": {"rev-vdW-DF2": [4.2, 5.7, 6.7], "r²SCAN+rVV10": [3.5, 5.1, 6.2], "optB88-vdW": [4.0, 5.6, 6.6], "RPBE": [3.7, 5.3, 6.4], "range": [0.7, 0.6, 0.5], "range_without_RPBE": [0.7, 0.6, 0.5]}}, "backward": {"rev-vdW-DF2_zero_point_change_to_the_top_eV": -0.03, "rev-vdW-DF2_prefactor_over_the_top_at_300_°C_per_s": "5.9e+12", "log10_rate_constant_per_s": {"rev-vdW-DF2": [7.7, 8.6, 9.2], "r²SCAN+rVV10": [6.3, 7.4, 8.3], "optB88-vdW": [7.9, 8.7, 9.4], "RPBE": [8.2, 9.0, 9.6], "range": [1.9, 1.6, 1.3], "range_without_RPBE": [1.6, 1.3, 1.1]}}, "from_the_gas": {"about": "Of an ideal gas that is trapped at every collision, and then either leaves or takes this step, on 15 sites a nm².", "collisions_per_site_and_s_at_10_Pa": [15000.0, 14000.0, 13000.0], "log10_chance_per_collision": {"rev-vdW-DF2": [0.0, -0.2, -0.6], "r²SCAN+rVV10": [0.0, -0.1, -0.2], "optB88-vdW": [0.0, -0.2, -0.5], "RPBE": [-5.9, -5.7, -5.4], "range": [5.9, 5.6, 5.2], "range_without_RPBE": [0.0, 0.1, 0.4]}}}, "in_rev-vdW-DF2": {"apart": {"CH2NH*": "C to 1 Si; N to 1 Si", "CHNH*": "C to 1 Ni and 1 Si; N to 1 Si", "H*": "H to 1 Si"}, "along_the_path": {"before": {"eV_against_the_top_on_the_structures_mesh": -0.88, "parting_C1–H3_Å": 1.1, "bonded": "C to 1 Si; N to 1 Si"}, "top": {"eV_against_the_top_on_the_structures_mesh": 0.0, "parting_C1–H3_Å": 1.74, "bonded": "C to 1 Si; H to 1 Si; N to 1 Si"}, "after": {"eV_against_the_top_on_the_structures_mesh": -0.49, "parting_C1–H3_Å": 3.0, "bonded": "C to 1 Si; H to 1 Si; N to 1 Si"}}, "at_the_top": {"bonds_to_the_slab_Å": {"C1–Si(s)": [1.99], "H3–Si(s)": [1.61], "N4–Si(s)": [1.85]}, "own_bonds_Å": {"C1–H2": 1.1, "C1–N4": 1.35, "N4–H5": 1.03}, "bader_charge_e": -1.45, "bader_charges_e": {"C1": -0.06, "H2": 0.06, "H3": -0.43, "N4": -1.4, "H5": 0.38}, "work_function_eV": {"clean": 4.74, "with_it": 4.15}, "largest_move_of_a_slab_atom_Å": 0.45, "wavenumbers_cm-1": "747i 186 294 405 410 522 607 776 835 1133 1221 1326 1506 3001 3365", "structure_Å": "C1 0.00 0.00 1.70; H2 -0.38 -0.27 2.70; H3 0.13 -1.71 1.36; N4 1.28 0.44 1.66; H5 1.83 0.33 2.51; Si(s) -1.25 0.53 0.25; Si(s) 0.32 -2.56 0.01; Si(s) 2.13 0.68 0.04"}}, "notes": ["No barrier was sought between the gas and its adsorbed state."], "run_times": ["a search for a fragment's poses with the learned potential PET-MAD (113 atoms): 218 s on 16 vCPUs (AMD EPYC).", "a search for a step's saddles with the learned potential PET-MAD (113 atoms): 1,238 s on 16 vCPUs (AMD EPYC).", "rev-vdW-DF2 search for a saddle and its ends in our DFT code, with the learned potential PET-MAD choosing the steps, 2 runs (113 atoms): 567 to 732 s each on 16 vCPUs (AMD EPYC, Intel Xeon).", "rev-vdW-DF2 relaxation of a slab in our DFT code (108 atoms): 33 s on 16 vCPUs (AMD EPYC).", "rev-vdW-DF2 single point on a slab in our DFT code, with a search for lower electronic states, 3 runs (108 to 113 atoms): 26 to 305 s each on 16 vCPUs (AMD EPYC).", "r²SCAN+rVV10 single point on a slab in our DFT code, with a search for lower electronic states, 2 runs (108 to 113 atoms): 128 to 347 s each on 16 vCPUs (AMD EPYC, Intel Xeon).", "optB88-vdW single point on a slab in our DFT code, with a search for lower electronic states, 2 runs (108 to 113 atoms): 47 to 130 s each on 16 vCPUs (AMD EPYC, Intel Xeon).", "RPBE single point on a slab in our DFT code, with a search for lower electronic states, 2 runs (108 to 113 atoms): 36 to 45 s each on 16 vCPUs (AMD EPYC).", "searches for saddles and their ends with a learned potential, and not DFT (113 atoms): 22 s on one shared H100.", "rev-vdW-DF2 force constants of an adsorbate by finite differences in our DFT code (113 atoms): 473 s on 16 vCPUs (AMD EPYC)."]}